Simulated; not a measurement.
{"formula": "Sm9Ga4", "space_group": "I4/m", "property": "relaxed structure and formation energy", "method": {"name": "r²SCAN", "program": "our DFT code", "known_error": "On compounds of trivalent lanthanides with 4f in the core in our tests, it missed measured volumes by 1.5% and five formation enthalpies by 0.1 eV per atom on average. Its competing phases and elements may have used one too. Put on one zero, their energies agreed within 0.13 meV per atom in nine of ten, but about one magnetic run in fifty ended in another state."}, "notes": ["A learned potential took the relaxation's first steps, and DFT finished it. No distortion of lower symmetry was looked for, except any that an order of spins or orbitals brings, so the crystal may be unstable against one.", "The hull is built from a list of measured and predicted phases of these elements, in the same method. Most of those were relaxed by a learned potential and then loosely by DFT, which in a few left the potential's cell as it was.", "The states at the Fermi level are averaged over about 0.1 eV.", "A label such as Sm1 counts that element's sites, in the structure's order.", "Our list of phases has no other structure of this formula, so none was compared.", "Sm is calculated as trivalent, with its 4f electrons held in the core, so their moment and levels are left out. Its PAW file is pslibrary's, regenerated with an added f projector that was set by agreement with VASP."], "values": {"formation_energy_eV_per_atom": -0.456, "energy_above_hull_meV_per_atom": 5, "band_gap_eV": 0.0, "states_at_fermi_level_per_eV_per_atom": 0.73, "unenhanced_sommerfeld_coefficient_mJ_per_K2_per_mol_of_atoms": 1.73, "density_g_per_cm3": 7.5, "volume_Å3_per_atom": 27.81, "magnetic_order_without_4f_moments": "none", "dimensions_of_bonding": 3, "is_polar": false, "nearest_neighbours_Å": {"Sm–Ga": 2.98}, "neighbours": {"Sm1": "4 Ga at 3.07 Å and 8 Sm at 3.62 Å [cuboctahedron]", "Sm2": "4 Ga (1 at 2.98, 2 at 3.30 and 1 at 3.50 Å) and 9 Sm at 3.41 to 3.90 Å", "Sm3": "5 Ga (2 at 3.03, 1 at 3.05 and 2 at 3.75 Å) and 8 Sm at 3.41 to 3.90 Å", "Ga": "10 Sm at 2.98 to 3.75 Å"}, "lowest_mixture_of_other_formulas": [{"formula": "Sm3Ga2", "space_group": "I4/mcm", "share_of_atoms": 0.769, "formation_energy_eV_per_atom": -0.599, "structure_is_from": "the Materials Project"}, {"formula": "Sm", "share_of_atoms": 0.231}], "energy_above_that_mixture_meV_per_atom": 5}, "measured": ["Measured at an unlisted temperature: a = 11.940 Å and c = 5.081 Å (Yatsenko et al., Journal of the Less-Common Metals 106, 35, 1985; COD 1523119). The relaxed volume is 0.2% smaller. In the measured cell, the relaxed fractional coordinates put every atom within 0.08 Å of its measured place.", "Measured: volume 27.86 Å³/atom (diffraction)."], "structure": {"cell": {"a": 11.911, "c": 5.097}, "sites": [["Sm", "2a", 0, 0, 0], ["Sm", "8h", 0.093, 0.373, 0], ["Sm", "8h", 0.3158, 0.6127, 0], ["Ga", "8h", 0.1134, 0.7689, 0]], "relaxed_in": "r²SCAN", "before_relaxation": {"source": "a measured one from the Crystallography Open Database", "space_group": "I4/m", "cell": {"a": 11.94, "c": 5.081}, "sites": [["Sm", "2a", 0, 0, 0], ["Sm", "8h", 0.097, 0.3746, 0], ["Sm", "8h", 0.3188, 0.607, 0], ["Ga", "8h", 0.1121, 0.7661, 0]]}}, "notes_on_the_results": {"notes": ["The formation energy is relative to rhombohedral Sm (with weak antiferromagnetic 5d moments in r²SCAN; another order or stacking of that metal may lie slightly lower) and α-Ga.", "The relaxed crystal is itself among the listed phases, one from the Materials Project, and the Materials Project or the COD lists a sample in its space group.", "Formation energies here have false steps from one lanthanide to the next. The energy above the hull mostly cancels these steps. These calculations overstate the lanthanides' contraction. In our r²SCAN tests against measured cells, insulators' volumes were typically 2% too large with Pr or Nd and 1 to 2% too small with Dy to Tm, against 0.5% too large with Y, La or Lu.", "No lower state came from starting with parallel or opposed spins. The first, coarse run had moments, which died in the relaxation.", "Its lanthanide's own metal may have a lower magnetic order or stacking than we have counted, which could raise the energy above the hull slightly.", "In r²SCAN the crystal came out without moments, but a metal with much Sm can have a lower state with weak 5d moments, as the element has. Its formation energy, and any height above the hull, would then be slightly too high."]}, "run_times": {"relaxation_and_ground_state": ["Our DFT code, r²SCAN single point (13 atoms, 24 k-points, spin-polarised): 45 s on 4 vCPUs (AMD EPYC).", "Our DFT code, r²SCAN relaxation, 2 runs (13 atoms, 160 k-points, spin-polarised, 6 steps): 44 to 48 s each on 16 vCPUs (AMD EPYC).", "Our DFT code, r²SCAN single point, 9 runs: from 12 s (13 atoms, 320 k-points) to 5.0 min (26 atoms, 96 k-points, spin-polarised, light settings) on 16 vCPUs (AMD EPYC), summing to 7.8 min.", "Our DFT code, r²SCAN single point, 2 runs (13 atoms, light settings): 14 s (160 k-points) and 22 s (192 k-points) on 4 vCPUs (AMD EPYC).", "Our DFT code, r²SCAN single point with band energies (13 atoms, 160 k-points, bands at 101 k-points): 13 s on 16 vCPUs (AMD EPYC).", "Together these used 2.6 vCPU-hours."]}}